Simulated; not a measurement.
{"formula": "TlCaPuBr6", "space_group": "P-31c", "property": "magnetic ground state among collinear orders", "method": {"name": "r²SCAN+U (U = 1 eV on Pu)", "program": "dft", "known_error": "Our tests don't give its error for the magnetic order of a compound of Np or Pu, and it can choose the wrong order, or give one to a crystal that really has none."}, "notes": ["The moments are spins alone, and a site's is that within a sphere whose radius is about 0.4 of its atom's shortest bond.", "The values with spin–orbit coupling rest on a further run, with no atom moved and the spins started along c. All the others leave it out. A small change in an actinide's spin doesn't show that the coupling matters little.", "The moments on plutonium are the spins alone, without the orbital moment, which opposes the spin and is usually as large or larger. The real moments on plutonium, and their order, may be quite different, or they may vanish. With five 5f electrons plutonium's real moment is about 1 μB at most, and with six it is zero, so a larger spin here doesn't mean a larger real moment.", "With spin–orbit coupling a gap in r²SCAN+U is usually too narrow, so it needn't be nearer the real one than the gap without."], "caution": "Some of these results are doubtful; see the notes after them.", "values": {"magnetic_order": "ferromagnetic", "kind_of_order_is_decided_in_this_method": false, "net_moment_μB_per_formula_unit": 5.0, "magnetisation_T": 0.17, "site_moments_μB": {"Pu": 4.81}, "with_spin_orbit": {"sizes_of_spin_moments_μB": {"Pu": 4.65}, "net_spin_moment_μB_per_formula_unit": 4.86}, "without_it_on_the_same_k_points": {"sizes_of_spin_moments_μB": {"Pu": 4.81}, "net_spin_moment_μB_per_formula_unit": 5.0}, "list_of_orders": [{"order": "parallel spins", "energy_meV_per_magnetic_atom": 0}, {"order": "spins opposed in none of the Pu–Pu pairs at 7.52 Å and half at 8.24 Å", "energy_meV_per_magnetic_atom": 0.0}, {"order": "spins opposed in none of the Pu–Pu pairs at 7.52 Å and all at 8.24 Å", "energy_meV_per_magnetic_atom": 0.0}, {"order": "spins opposed in half of the Pu–Pu pairs at 7.52 Å and all at 8.24 Å", "energy_meV_per_magnetic_atom": 0.1}, {"order": "spins opposed in all of the Pu–Pu pairs at 7.52 Å and none at 8.24 Å", "energy_meV_per_magnetic_atom": 0.1}]}, "structure": {"cell": {"a": 7.523, "c": 14.034}, "sites": [["Tl", "2b", 0, 0, 0], ["Ca", "2c", "1/3", "2/3", 0.25], ["Pu", "2d", "2/3", "1/3", 0.25], ["Br", "12i", 0.0007, 0.3674, 0.6336]], "relaxed_in": "r²SCAN+U (U = 1 eV on Pu)", "starting_structure": "a calculated one from the Alexandria database"}, "ground_state": {"method": "r²SCAN+U", "program": "dft", "energy_above_hull_meV_per_atom": 17}, "notes_on_the_results": {"notes": ["By their coarse meshes of k-points, the list's energies can be several meV off.", "The magnetic order is undecided, since the lowest states are too close to rank with confidence. One of them has opposed spins and no net moment, and the values are for another. The spins lie 7.5 Å or more apart and hardly couple, so they would be paramagnetic at all but the lowest temperatures.", "This is the lowest state found from nine collinear starts. The list's distances and energies, per Pu, are from rougher runs with fewer k-points, on the structure relaxed from parallel spins. The list leaves out further states, from +0.1 up.", "An order of the f orbitals strains the crystal by up to 0.3% and shifts atoms by up to 0.02 Å, which is averaged out in the structure that is given.", "The electrons with a U may settle in several states, and this is the lowest that a search found in this cell. The orbitals with a U have less symmetry than the starting structure, and the atoms were free to follow. A run that starts from free atoms' orbitals, with high parallel spins, ends instead in a metal. That lies 55 meV per atom above the lowest state that a search of the orbitals finds, with both on a starting guess that a learned potential had relaxed and DFT hadn't."]}}